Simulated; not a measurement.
{"property": "migration barrier, by several methods", "host": "BN", "host_structure": "hexagonal", "defect": "interstitial S", "charge": -2, "unpaired_electrons": 0, "definition": "The highest point of the lowest path that was found on which the guest can travel without end in at least one direction, counted from the defect's lowest form (a form is a relaxed local minimum), at a fixed charge and spin. As for diffusion in equilibrium, the path needn't pass through that form, though a guest that starts there has to get out of it first. The guest may take a host atom's site while that atom stays beside it (within 3.3 Å for the lowest form, unless the path has a lower one, and about 4.7 Å on the way, or 0.3 Å more in the larger cell). It leaves out the energy to form the defect, and any trapping at others. That path is r²SCAN's, for travel within the (0 0 1) plane. A rough first look in r²SCAN tried the charges +2, 0 and −2, and set aside +2, for which it had no lowest form that held its carriers. This one was taken as the lowest of the rest over part of the gap. It needn't be the stable one at a given Fermi level.", "in_every_method": "The structures are r²SCAN's, in fixed supercells on the host's measured lattice (Wyckoff, Crystal Structures, volume 1, 1963), and the other methods' values are at those. A method shares the doubts of those that it builds on. There is no zero-point, thermal or spin–orbit term, and the two functionals have no added dispersion term. The values are for supercells with no spin polarisation, and a state with opposite moments on two parts of the defect can be lower. A charged cell has a uniform background, and no correction, which would nearly cancel in a barrier.", "check_against_measurements": "Only the two functionals were set against measurements of anything like this defect. The search can miss a lower form or path, which no later method would mend, and a measured barrier can include trapping or be along a harder direction.", "methods": [{"method": "r²SCAN", "program": "dft", "how": "Plane-wave PAW DFT, on the host's measured lattice (Wyckoff, Crystal Structures, volume 1, 1963), with the supercell fixed and all atoms free, but for one far atom in each layer, whose two coordinates along the layer were fixed to keep the layers in register. Forms were relaxed from many starts and joined by climbing-image elastic bands, in r²SCAN at 420 eV, in 128 sites with one mean-value k-point. The search then went on from its low forms and hops in 432 sites with the Γ point. In all it took 62 relaxations and 51 bands in r²SCAN. r²SCAN's barrier is from single points on the deciding structures, at 520 eV with one mean-value k-point. Those runs were made earlier, and aren't among the times below.", "known_error": "It missed 10 loosely measured barriers of interstitials, most in nitrides, by 0.43 eV on average (at worst 1.15 too low).", "barrier_eV": 0.91}, {"method": "HSE06", "program": "dft", "how": "r²SCAN's value, plus the change from r²SCAN to HSE06 in self-consistent single points, in 128 sites at 520 eV with one mean-value k-point.", "known_error": "With its own structures it did about as well as r²SCAN on those.", "barrier_eV": 1.07}, {"method": "RPA+ on r²SCAN's orbitals", "program": "dft", "how": "r²SCAN's value, plus the change from r²SCAN to exact exchange with random-phase correlation and a local short-range correction, evaluated once on r²SCAN's orbitals. That is for the whole cell of 128 sites at 500 eV, without the cores' correlation, at the one k-point (½, ½, 0).", "known_error": "It wasn't checked on this sort of defect, and was no nearer than r²SCAN to other guests' measured barriers. Another k-point moved its change by up to 0.24 eV in a test with a small gap, and by 0.03 or less in four others.", "barrier_eV": 0.89, "each_run_with_its_scf": ["15.7 minutes on 32 vCPUs, with 20 GiB", "14.8 minutes on 32 vCPUs, with 20 GiB"]}, {"method": "RPA+ on HSE06's orbitals", "program": "dft", "how": "HSE06's value, plus the change from HSE06 to exact exchange with random-phase correlation and a local short-range correction, evaluated once on HSE06's orbitals. That is for the whole cell of 128 sites at 500 eV, without the cores' correlation, at the one k-point (½, ½, 0).", "known_error": "It wasn't checked on this sort of defect, and was no nearer than r²SCAN to other guests' measured barriers. Other k-points moved its change by up to 0.05 eV in five hops in Si and Ge.", "barrier_eV": 0.9, "each_run_with_its_scf": ["19.3 minutes on 32 vCPUs, with 24 GiB", "19.1 minutes on 32 vCPUs, with 24 GiB"]}, {"method": "CCSD(T) embedded in RPA+", "program": "dft", "how": "The value in RPA+ on HSE06's orbitals, plus the change when coupled cluster with singles, doubles and perturbative triples replaces it for 64 electrons on and around 1 S, 12 B and 7 N, in the same cell and at the same k-point. It keeps about 8 to 11 virtual natural orbitals for each occupied one, with an MP2 correction for more. The rest of the crystal stays in RPA+.", "known_error": "It wasn't checked on this sort of defect, and was no nearer than r²SCAN to other guests' measured barriers. A larger region or more virtual orbitals moved it by up to 0.03 eV in five simple closed-shell hops.", "barrier_eV": 0.85, "each_run_with_its_scf_and_rpa": ["54.9 minutes on 32 vCPUs, with 41 GiB", "51.2 minutes on 32 vCPUs, with 41 GiB"]}], "warnings_in_those_runs": {"correlation_precision": "With these settings, the correlated method runs partly below double precision."}, "structures": {"about": "r²SCAN's places in the smaller cell, in Å, of the atoms near the change, at the minimum and then at the saddle, where like atoms are paired by nearness. The saddle needn't lie beside the minimum, so the arrows needn't show a single hop, and an atom's periodic image may be nearer to the guest than the place that is shown. A star marks CCSD(T)'s region.", "unit_cell_ang": [[2.504, 0.0, 0.0], [-1.252, 2.169, 0.0], [0.0, 0.0, 6.661]], "supercell_ang": [[10.016, 0.0, 0.0], [-5.008, 8.674, 0.0], [0.0, 0.0, 13.322]], "atoms": ["S* 0.00 0.00 0.00 → -0.31 0.91 0.40", "B* 0.00 0.00 -4.02 → 0.00 0.00 -4.65", "N* -1.27 0.73 -4.48 → -1.25 0.72 -4.69", "N* 1.27 0.73 -4.48 → 1.26 0.72 -4.71", "N* 0.00 -1.47 -4.48 → 0.00 -1.45 -4.72", "N* 0.00 0.00 -2.37 → 0.02 -0.05 -2.02", "B* -1.19 0.68 -1.56 → -1.16 0.70 -1.39", "B* 0.00 0.00 2.12 → -0.06 0.06 2.20", "B* 1.19 0.68 -1.56 → 1.23 0.70 -1.68", "B* 0.00 -1.37 -1.55 → 0.01 -1.45 -1.70", "B* -2.49 0.01 -4.58 → -2.50 0.00 -4.66", "B* -1.25 2.15 -4.58 → -1.25 2.16 -4.67", "B* -1.24 -2.17 -4.58 → -1.25 -2.17 -4.69", "B* 2.49 0.01 -4.58 → 2.50 0.00 -4.69", "B* 1.24 -2.17 -4.58 → 1.25 -2.17 -4.70", "B* 1.26 2.15 -4.58 → 1.25 2.16 -4.69", "B* -1.26 2.16 2.27 → -1.26 2.14 2.49", "N* -1.27 0.73 2.39 → -1.31 0.71 2.82", "N* 1.27 0.73 2.38 → 1.26 0.73 2.55", "N* -1.25 2.17 -1.54 → -1.25 2.18 -1.75", "N 0.00 -1.47 2.38 → -0.02 -1.45 2.27", "N -2.50 -1.45 -4.59 → -2.50 -1.45 -4.67", "B 1.26 2.16 2.27 → 1.25 2.17 2.49", "N 0.00 2.89 -4.60 → 0.00 2.89 -4.70", "B 0.00 2.89 -1.51 → 0.00 2.89 -1.69", "N 2.50 -1.45 -4.59 → 2.50 -1.45 -4.68", "N 1.25 2.17 -1.54 → 1.27 2.17 -1.77", "N -1.26 -2.17 -1.54 → -1.24 -2.18 -1.52", "N -2.51 -0.01 -1.55 → -2.49 -0.02 -1.46", "N 1.26 -2.17 -1.54 → 1.26 -2.18 -1.55", "N 2.51 -0.01 -1.55 → 2.51 -0.01 -1.53", "N 0.00 2.89 2.21 → 0.00 2.91 2.57", "B -2.50 0.01 2.27 → -2.51 0.01 2.50", "N 0.00 0.00 -7.82 → 0.00 0.00 -7.82", "B -2.51 -1.45 -1.51 → -2.49 -1.44 -1.46", "B 2.51 -1.45 -1.51 → 2.51 -1.45 -1.49"]}, "run_times": ["r²SCAN single point, in the DFT code, 2 runs (129 atoms): 10 to 11 s each on 16 vCPUs (AMD EPYC).", "HSE06 single point, in the DFT code, 2 runs (129 atoms): 37 s each on 16 vCPUs (AMD EPYC).", "RPA+ single point on r²SCAN's orbitals, in the DFT code, 2 runs (129 atoms): 888 to 945 s each on 32 vCPUs (AMD EPYC).", "RPA+ single point on HSE06's orbitals, in the DFT code, 2 runs (129 atoms): 1,148 to 1,157 s each on 32 vCPUs (AMD EPYC).", "CCSD(T) within RPA+ single point on HSE06's orbitals, in the DFT code, 2 runs (129 atoms): 3,072 to 3,294 s each on 32 vCPUs (AMD EPYC)."]}